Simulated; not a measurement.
{"formula": "Y11In6Ge4", "space_group": "I4/mmm", "property": "relaxed structure and formation energy", "method": {"name": "r²SCAN", "program": "dft", "known_error": "On alloys and other crystals with few anions or none in our tests, it missed measured formation enthalpies by 0.05 eV per atom and volumes by 1.5% on average. Its competing phases and elements may have used any of our builds. Put on one zero, their energies agreed within 0.13 meV per atom in nine of ten, but about one magnetic run in fifty ended in another state."}, "notes": ["The hull is built from a list of measured and predicted phases of these elements, in the same method. Most of those were relaxed by a learned potential and then loosely by DFT, which in a few left the potential's cell as it was.", "In our tests the cohesive energies of 22 transition metals missed by 0.4 eV per atom on average, and a compound carries its elements' errors in proportion.", "The states at the Fermi level are averaged over about 0.1 eV.", "A label such as Y1 counts that element's sites, in the structure's order.", "The formation energy is relative to hcp Y (ferromagnetic in r²SCAN, unlike the real metal; the moments lower that metal by about 40 meV per Y atom), tetragonal In and diamond Ge.", "Our list of phases has no other structure of this formula, so none was compared."], "structure": {"cell": {"a": 11.504, "c": 16.328}, "sites": [["Y", "4e", 0, 0, 0.3328], ["Y", "8h", 0.1689, 0.1689, 0], ["Y", "16n", 0, 0.2501, 0.1876], ["Y", "16n", 0, 0.3453, 0.3989], ["In", "8h", 0.3718, 0.3718, 0], ["In", "16m", 0.2063, 0.2063, 0.3294], ["Ge", "4d", 0, 0.5, 0.25], ["Ge", "4e", 0, 0, 0.1228], ["Ge", "8i", 0.3467, 0, 0]], "relaxed_in": "r²SCAN", "before_relaxation": {"source": "a calculated one from the Materials Project", "space_group": "I4/mmm", "cell": {"a": 11.585, "c": 16.422}, "sites": [["Y", "4e", 0, 0, 0.335], ["Y", "8h", 0.1691, 0.1691, 0], ["Y", "16n", 0, 0.2487, 0.1858], ["Y", "16n", 0, 0.3456, 0.3981], ["In", "8h", 0.3711, 0.3711, 0], ["In", "16m", 0.2064, 0.2064, 0.3291], ["Ge", "4d", 0, 0.5, 0.25], ["Ge", "4e", 0, 0, 0.1136], ["Ge", "8i", 0.3475, 0, 0]]}}, "values": {"formation_energy_eV_per_atom": -0.823, "energy_above_hull_meV_per_atom": 0, "cohesive_energy_eV_per_atom": 4.41, "band_gap_eV": 0.0, "states_at_fermi_level_per_eV_per_atom": 0.39, "unenhanced_sommerfeld_coefficient_mJ_per_K2_per_mol_of_atoms": 0.91, "density_g_per_cm3": 6.02, "volume_Å3_per_atom": 25.72, "magnetic_order": "none", "dimensions_of_bonding": 3, "is_polar": false, "nearest_neighbours_Å": {"Y–Ge": 2.82, "In–In": 2.95, "Y–In": 3.08}, "neighbours": {"Y1": "8 In (4 at 3.36 and 4 at 3.44 Å), 1 Ge at 3.43 Å and 4 Y at 3.73 Å", "Y2": "4 Ge (2 at 2.82 and 2 at 3.40 Å, the nearest two 177° apart), 3 In (1 at 3.30 and 2 at 3.45 Å) and 4 Y at 3.75 Å", "Y3": "3 Ge (1 at 3.05, 1 at 3.07 and 1 at 3.26 Å), 4 In (2 at 3.35 and 2 at 3.43 Å) and 6 Y at 3.62 to 3.75 Å", "Y4": "3 Ge (2 at 3.00 and 1 at 3.01 Å), 4 In (2 at 3.08 and 2 at 3.34 Å) and 5 Y at 3.30 to 3.66 Å", "In1": "4 In (2 at 2.95 and 2 at 3.06 Å) and 7 Y (1 at 3.30, 4 at 3.34 and 2 at 3.44 Å)", "In2": "2 In at 2.96 and 3.06 Å and 8 Y at 3.08 to 3.45 Å", "Ge1 and Ge3": "8 Y at 2.82 to 3.26 Å", "Ge2": "9 Y (4 at 3.07, 4 at 3.40 and 1 at 3.43 Å)"}, "shortest_distances_of_other_pairs_Å": {"Ge–Ge": 3.53}, "lowest_mixture_of_other_formulas": [{"formula": "YIn", "space_group": "Cmcm", "share_of_atoms": 0.492, "formation_energy_eV_per_atom": -0.621, "structure_is_by_analogy": true}, {"formula": "Y4Ge3", "space_group": "I-43d", "share_of_atoms": 0.444, "formation_energy_eV_per_atom": -1.013, "structure_is_by_analogy": true}, {"formula": "Y3In5", "space_group": "Pnma", "share_of_atoms": 0.064, "formation_energy_eV_per_atom": -0.621, "structure_is_from": "the Materials Project"}], "energy_above_that_mixture_meV_per_atom": -28}, "notes_on_the_results": {"notes": ["DFT reaches this structure both by itself and after a learned potential has taken the relaxation's first steps. No distortion of lower symmetry was looked for, except any that an order of spins or orbitals brings, so the crystal may be unstable against one.", "The YIn in the mixture lies 17 meV per atom below a measured form, which is in space group Pm-3m (COD 1539397).", "The relaxed crystal is itself among the listed phases, one from the Materials Project, and the Materials Project or the COD lists a sample in its space group.", "No lower state came from starting with parallel spins."]}, "run_times": {"relaxation_and_ground_state": ["The learned potential PET-MAD, first guess at the structure, which DFT may not use (42 atoms): 17 s on 4 vCPUs (AMD EPYC).", "r²SCAN single point, 2 runs (42 atoms, 2×2×2 k-mesh, spin-polarised): 69 s each on 4 vCPUs (AMD EPYC).", "r²SCAN single point, 4 runs (42 atoms): from 12 s (3×3×3 k-mesh, light settings) to 27 s (5×5×5 k-mesh) on 16 vCPUs (AMD EPYC), summing to 79 s.", "r²SCAN relaxation, 2 runs (42 atoms): 18 s (16 k-points, 4 steps) and 49 s (75 k-points, 5 steps) on 16 vCPUs (AMD EPYC).", "r²SCAN single point with band energies (42 atoms, 75 k-points, bands at 42 k-points): 46 s on 16 vCPUs (AMD EPYC).", "Together these used 62 vCPU-minutes."]}}